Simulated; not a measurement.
{"series": "on β-Si₃N₄(0001) with 6.0 NH₂ and 6.0 NH per nm², at a grafted M–NH₂: SiH₂Cl₂ binds at N–H and loses Cl as HCl", "what_changes": "the hydroxide or amide that is grafted beneath", "about": "These values are gathered from the members' own records, and the series may have further members that aren't given here. A pair of members is compared in the methods that have both. The methods disagree on it if two put it in opposite orders, each by more than any stated margin, and it's otherwise too close to tell if one is within that margin. Signs are counted likewise. A percentage is null where the mean size is within the margin. Agreement between methods doesn't show that they're right.", "quantities": [{"quantity": "the saddle's energy from the gas, in eV", "methods_and_checks": [{"for": ["Al(NH₂)₂", "B(NH₂)₂", "Ga(NH₂)₂"], "about": "Plane-wave PAW DFT on slabs in VASP 6.6.1, with no zero-point terms. A learned potential proposed the structures, r²SCAN+rVV10 converged them, and any other method is a single point on those. This sort of step missed our check against measurements. Against 4 measured apparent activation energies, of silanes with silica's OH and of water with Al–CH₃, with zero-point terms added, r²SCAN+rVV10 was off by 0.27 eV on average (31% of their mean size), and too low in 2. On the same structures the error was 0.26 eV (30%) in HSE06-D3(BJ), 0.28 eV (33%) in rev-vdW-DF2, 0.48 eV (56%) in RPBE. Of 5 differences over 0.3 eV between those cases, r²SCAN+rVV10 had the right sign in 3, and was off by 0.45 eV (55%) on average. One reference was measured in supercritical CO₂, and one is our slope through two measured rates. No barrier of a metal precursor, or on a nitride, was checked. As a rough test of energies, one molecule's ligand exchanges in r²SCAN+rVV10 released this share of a whole cycle's measured heat, which includes the film's condensation: 72% for Al₂O₃. These checks, and any counts of repeated searches, are from calculations in our DFT code, another code. On our DFT code's structures for 81 cases, VASP's barriers and energies differed from that code's by a mean 0.016 eV in r²SCAN+rVV10 (1.4% of their mean size), by 0.009 eV or less in HSE06-D3(BJ) and RPBE (under 1%), and by 0.031 eV in rev-vdW-DF2 (3%). In the 38 quickest of 64 cases that were repeated whole, r²SCAN+rVV10's values differed by a median 0.013 eV (1%). But three of those searches ended with another path or site, and had values up to fourfold, or 1.5 eV, apart. RPBE has no dispersion term, so can put a state that dispersion binds, as it does a large adsorbed molecule, far too high. The methods' agreement is therefore also counted without it."}, {"for": ["Si(NH₂)₃", "Ta(NH₂)₄"], "about": "Plane-wave PAW DFT on slabs in VASP 6.6.1, with no zero-point terms. A learned potential proposed the structures, r²SCAN+rVV10 converged them, and any other method is a single point on those. This sort of step missed our check against measurements. Against 4 measured apparent activation energies, of silanes with silica's OH and of water with Al–CH₃, with zero-point terms added, r²SCAN+rVV10 was off by 0.27 eV on average (31% of their mean size), and too low in 2. On the same structures the error was 0.26 eV (30%) in HSE06-D3(BJ), 0.28 eV (33%) in rev-vdW-DF2, 0.48 eV (56%) in RPBE. Of 5 differences over 0.3 eV between those cases, r²SCAN+rVV10 had the right sign in 3, and was off by 0.45 eV (55%) on average. One reference was measured in supercritical CO₂, and one is our slope through two measured rates. No barrier of a metal precursor, or on a nitride, was checked. As a rough test of energies, one molecule's ligand exchanges in r²SCAN+rVV10 released this share of a whole cycle's measured heat, which includes the film's condensation: 72% for Al₂O₃. These checks, and any counts of repeated searches, are from calculations in our DFT code, another code. On our DFT code's structures for 81 cases, VASP's barriers and energies differed from that code's by a mean 0.016 eV in r²SCAN+rVV10 (1.4% of their mean size), by 0.009 eV or less in HSE06-D3(BJ) and RPBE (under 1%), and by 0.031 eV in rev-vdW-DF2 (3%). In the 38 quickest of 64 cases that were repeated whole, r²SCAN+rVV10's values differed by a median 0.013 eV (1%). But three of those searches ended with another path or site, and had values up to fourfold, or 1.5 eV, apart. RPBE has no dispersion term, so can put a state that dispersion binds, as it does a large adsorbed molecule, far too high. The methods' agreement is therefore also counted without it. A value “on a cluster” is a hybrid's on the slab, corrected to the named method on a cluster that is cut from it, and so isn't independent of that hybrid's."}], "members": [{"member": "Al(NH₂)₂", "r²SCAN+rVV10": -0.91, "HSE06-D3(BJ)": -1.0, "rev-vdW-DF2": -0.82, "RPBE": -0.08}, {"member": "B(NH₂)₂", "r²SCAN+rVV10": -0.21, "HSE06-D3(BJ)": -0.23, "rev-vdW-DF2": -0.17, "RPBE": 0.55}, {"member": "Ga(NH₂)₂", "note": "Its own record lists a doubt.", "r²SCAN+rVV10": -0.32, "HSE06-D3(BJ)": -0.36, "rev-vdW-DF2": -0.27, "RPBE": 0.25}, {"member": "Si(NH₂)₃", "note": "Its value was withheld."}, {"member": "Ta(NH₂)₄", "note": "Only a later part of the step has a saddle."}], "agreement": {"margin": 0.03, "all methods but RPBE": {"on_each_member's_sign": {"agree": 3, "disagree": 0}, "on_each_pair's_order": {"agree": 3, "disagree": 0}}, "all methods": {"on_each_member's_sign": {"agree": 1, "disagree": 2}, "on_each_pair's_order": {"agree": 3, "disagree": 0}}, "HSE06-D3(BJ) against r²SCAN+rVV10": {"on_each_member's_sign": {"agree": 3, "disagree": 0}, "on_each_pair's_order": {"agree": 3, "disagree": 0}, "mean_difference": -0.05, "mean_absolute_difference_as_percent_of_the_mean_size": 10.4, "mean_absolute_difference_in_changes_between_members_as_percent_of_their_mean_size": 10.0}, "rev-vdW-DF2 against r²SCAN+rVV10": {"on_each_member's_sign": {"agree": 3, "disagree": 0}, "on_each_pair's_order": {"agree": 3, "disagree": 0}, "mean_difference": 0.06, "mean_absolute_difference_as_percent_of_the_mean_size": 12.5, "mean_absolute_difference_in_changes_between_members_as_percent_of_their_mean_size": 7.1}, "RPBE against r²SCAN+rVV10": {"on_each_member's_sign": {"agree": 1, "disagree": 2}, "on_each_pair's_order": {"agree": 3, "disagree": 0}, "mean_difference": 0.72, "mean_absolute_difference_as_percent_of_the_mean_size": 150.0, "mean_absolute_difference_in_changes_between_members_as_percent_of_their_mean_size": 37.1}}}, {"quantity": "the adsorption energy, in eV", "methods_and_checks": [{"for": ["Al(NH₂)₂", "B(NH₂)₂", "Ga(NH₂)₂"], "about": "Plane-wave PAW DFT on slabs in VASP 6.6.1, with no zero-point terms. A learned potential proposed the structures, r²SCAN+rVV10 converged them, and any other method is a single point on those. This sort of step missed our check against measurements. Against 4 measured apparent activation energies, of silanes with silica's OH and of water with Al–CH₃, with zero-point terms added, r²SCAN+rVV10 was off by 0.27 eV on average (31% of their mean size), and too low in 2. On the same structures the error was 0.26 eV (30%) in HSE06-D3(BJ), 0.28 eV (33%) in rev-vdW-DF2, 0.48 eV (56%) in RPBE. Of 5 differences over 0.3 eV between those cases, r²SCAN+rVV10 had the right sign in 3, and was off by 0.45 eV (55%) on average. One reference was measured in supercritical CO₂, and one is our slope through two measured rates. No barrier of a metal precursor, or on a nitride, was checked. As a rough test of energies, one molecule's ligand exchanges in r²SCAN+rVV10 released this share of a whole cycle's measured heat, which includes the film's condensation: 72% for Al₂O₃. These checks, and any counts of repeated searches, are from calculations in our DFT code, another code. On our DFT code's structures for 81 cases, VASP's barriers and energies differed from that code's by a mean 0.016 eV in r²SCAN+rVV10 (1.4% of their mean size), by 0.009 eV or less in HSE06-D3(BJ) and RPBE (under 1%), and by 0.031 eV in rev-vdW-DF2 (3%). In the 38 quickest of 64 cases that were repeated whole, r²SCAN+rVV10's values differed by a median 0.013 eV (1%). But three of those searches ended with another path or site, and had values up to fourfold, or 1.5 eV, apart. RPBE has no dispersion term, so can put a state that dispersion binds, as it does a large adsorbed molecule, far too high. The methods' agreement is therefore also counted without it."}, {"for": ["Si(NH₂)₃", "Ta(NH₂)₄"], "about": "Plane-wave PAW DFT on slabs in VASP 6.6.1, with no zero-point terms. A learned potential proposed the structures, r²SCAN+rVV10 converged them, and any other method is a single point on those. This sort of step missed our check against measurements. Against 4 measured apparent activation energies, of silanes with silica's OH and of water with Al–CH₃, with zero-point terms added, r²SCAN+rVV10 was off by 0.27 eV on average (31% of their mean size), and too low in 2. On the same structures the error was 0.26 eV (30%) in HSE06-D3(BJ), 0.28 eV (33%) in rev-vdW-DF2, 0.48 eV (56%) in RPBE. Of 5 differences over 0.3 eV between those cases, r²SCAN+rVV10 had the right sign in 3, and was off by 0.45 eV (55%) on average. One reference was measured in supercritical CO₂, and one is our slope through two measured rates. No barrier of a metal precursor, or on a nitride, was checked. As a rough test of energies, one molecule's ligand exchanges in r²SCAN+rVV10 released this share of a whole cycle's measured heat, which includes the film's condensation: 72% for Al₂O₃. These checks, and any counts of repeated searches, are from calculations in our DFT code, another code. On our DFT code's structures for 81 cases, VASP's barriers and energies differed from that code's by a mean 0.016 eV in r²SCAN+rVV10 (1.4% of their mean size), by 0.009 eV or less in HSE06-D3(BJ) and RPBE (under 1%), and by 0.031 eV in rev-vdW-DF2 (3%). In the 38 quickest of 64 cases that were repeated whole, r²SCAN+rVV10's values differed by a median 0.013 eV (1%). But three of those searches ended with another path or site, and had values up to fourfold, or 1.5 eV, apart. RPBE has no dispersion term, so can put a state that dispersion binds, as it does a large adsorbed molecule, far too high. The methods' agreement is therefore also counted without it. A value “on a cluster” is a hybrid's on the slab, corrected to the named method on a cluster that is cut from it, and so isn't independent of that hybrid's."}], "members": [{"member": "Al(NH₂)₂", "r²SCAN+rVV10": -1.37, "HSE06-D3(BJ)": -1.48, "rev-vdW-DF2": -1.29, "RPBE": -0.51}, {"member": "B(NH₂)₂", "r²SCAN+rVV10": -0.67, "HSE06-D3(BJ)": -0.74, "rev-vdW-DF2": -0.63, "RPBE": 0.18}, {"member": "Ga(NH₂)₂", "note": "Its own record lists a doubt.", "r²SCAN+rVV10": -1.42, "HSE06-D3(BJ)": -1.48, "rev-vdW-DF2": -1.32, "RPBE": -0.59}, {"member": "Si(NH₂)₃", "note": "Its own record lists a doubt.", "r²SCAN+rVV10": -0.85, "CCSD(T) on a cluster": -0.81, "HSE06-D3(BJ)": -0.93, "rev-vdW-DF2": -0.82, "RPBE": 0.04, "ωB97M-V on a cluster": -0.89}, {"member": "Ta(NH₂)₄", "note": "Its own record lists a doubt. Its path starts with one bond already parted, for which no saddle was located. A deeper minimum, in which a bond had already parted, isn't counted. Its barrier is out of a deeper well, in which a ligand has passed to the surface.", "r²SCAN+rVV10": -1.35, "HSE06-D3(BJ)": -1.44, "rev-vdW-DF2": -1.25, "RPBE": -0.39, "ωB97M-V on a cluster": -1.38}], "agreement": {"margin": 0.03, "all methods but RPBE and CCSD(T) on a cluster and ωB97M-V on a cluster": {"on_each_member's_sign": {"agree": 5, "disagree": 0}, "on_each_pair's_order": {"agree": 8, "disagree": 0, "too_close_to_tell": 2}}, "all methods": {"on_each_member's_sign": {"agree": 3, "disagree": 2}, "on_each_pair's_order": {"agree": 8, "disagree": 0, "too_close_to_tell": 2}}, "HSE06-D3(BJ) against r²SCAN+rVV10": {"on_each_member's_sign": {"agree": 5, "disagree": 0}, "on_each_pair's_order": {"agree": 8, "disagree": 0, "too_close_to_tell": 2}, "mean_difference": -0.082, "mean_absolute_difference_as_percent_of_the_mean_size": 7.2, "mean_absolute_difference_in_changes_between_members_as_percent_of_their_mean_size": 5.9}, "rev-vdW-DF2 against r²SCAN+rVV10": {"on_each_member's_sign": {"agree": 5, "disagree": 0}, "on_each_pair's_order": {"agree": 8, "disagree": 0, "too_close_to_tell": 2}, "mean_difference": 0.07, "mean_absolute_difference_as_percent_of_the_mean_size": 6.2, "mean_absolute_difference_in_changes_between_members_as_percent_of_their_mean_size": 9.9}, "RPBE against r²SCAN+rVV10": {"on_each_member's_sign": {"agree": 3, "disagree": 2}, "on_each_pair's_order": {"agree": 9, "disagree": 0, "too_close_to_tell": 1}, "mean_difference": 0.878, "mean_absolute_difference_as_percent_of_the_mean_size": 77.6, "mean_absolute_difference_in_changes_between_members_as_percent_of_their_mean_size": 14.9}, "ωB97M-V on a cluster against r²SCAN+rVV10": {"on_each_member's_sign": {"agree": 2, "disagree": 0}, "on_each_pair's_order": {"agree": 1, "disagree": 0}, "mean_difference": -0.035, "mean_absolute_difference_as_percent_of_the_mean_size": 3.2, "mean_absolute_difference_in_changes_between_members_as_percent_of_their_mean_size": 2.0}}}, {"quantity": "the reaction energy, in eV", "methods_and_checks": [{"for": ["Al(NH₂)₂", "B(NH₂)₂", "Ga(NH₂)₂"], "about": "Plane-wave PAW DFT on slabs in VASP 6.6.1, with no zero-point terms. A learned potential proposed the structures, r²SCAN+rVV10 converged them, and any other method is a single point on those. This sort of step missed our check against measurements. Against 4 measured apparent activation energies, of silanes with silica's OH and of water with Al–CH₃, with zero-point terms added, r²SCAN+rVV10 was off by 0.27 eV on average (31% of their mean size), and too low in 2. On the same structures the error was 0.26 eV (30%) in HSE06-D3(BJ), 0.28 eV (33%) in rev-vdW-DF2, 0.48 eV (56%) in RPBE. Of 5 differences over 0.3 eV between those cases, r²SCAN+rVV10 had the right sign in 3, and was off by 0.45 eV (55%) on average. One reference was measured in supercritical CO₂, and one is our slope through two measured rates. No barrier of a metal precursor, or on a nitride, was checked. As a rough test of energies, one molecule's ligand exchanges in r²SCAN+rVV10 released this share of a whole cycle's measured heat, which includes the film's condensation: 72% for Al₂O₃. These checks, and any counts of repeated searches, are from calculations in our DFT code, another code. On our DFT code's structures for 81 cases, VASP's barriers and energies differed from that code's by a mean 0.016 eV in r²SCAN+rVV10 (1.4% of their mean size), by 0.009 eV or less in HSE06-D3(BJ) and RPBE (under 1%), and by 0.031 eV in rev-vdW-DF2 (3%). In the 38 quickest of 64 cases that were repeated whole, r²SCAN+rVV10's values differed by a median 0.013 eV (1%). But three of those searches ended with another path or site, and had values up to fourfold, or 1.5 eV, apart. RPBE has no dispersion term, so can put a state that dispersion binds, as it does a large adsorbed molecule, far too high. The methods' agreement is therefore also counted without it."}, {"for": ["Si(NH₂)₃", "Ta(NH₂)₄"], "about": "Plane-wave PAW DFT on slabs in VASP 6.6.1, with no zero-point terms. A learned potential proposed the structures, r²SCAN+rVV10 converged them, and any other method is a single point on those. This sort of step missed our check against measurements. Against 4 measured apparent activation energies, of silanes with silica's OH and of water with Al–CH₃, with zero-point terms added, r²SCAN+rVV10 was off by 0.27 eV on average (31% of their mean size), and too low in 2. On the same structures the error was 0.26 eV (30%) in HSE06-D3(BJ), 0.28 eV (33%) in rev-vdW-DF2, 0.48 eV (56%) in RPBE. Of 5 differences over 0.3 eV between those cases, r²SCAN+rVV10 had the right sign in 3, and was off by 0.45 eV (55%) on average. One reference was measured in supercritical CO₂, and one is our slope through two measured rates. No barrier of a metal precursor, or on a nitride, was checked. As a rough test of energies, one molecule's ligand exchanges in r²SCAN+rVV10 released this share of a whole cycle's measured heat, which includes the film's condensation: 72% for Al₂O₃. These checks, and any counts of repeated searches, are from calculations in our DFT code, another code. On our DFT code's structures for 81 cases, VASP's barriers and energies differed from that code's by a mean 0.016 eV in r²SCAN+rVV10 (1.4% of their mean size), by 0.009 eV or less in HSE06-D3(BJ) and RPBE (under 1%), and by 0.031 eV in rev-vdW-DF2 (3%). In the 38 quickest of 64 cases that were repeated whole, r²SCAN+rVV10's values differed by a median 0.013 eV (1%). But three of those searches ended with another path or site, and had values up to fourfold, or 1.5 eV, apart. RPBE has no dispersion term, so can put a state that dispersion binds, as it does a large adsorbed molecule, far too high. The methods' agreement is therefore also counted without it. A value “on a cluster” is a hybrid's on the slab, corrected to the named method on a cluster that is cut from it, and so isn't independent of that hybrid's."}], "members": [{"member": "Al(NH₂)₂", "r²SCAN+rVV10": -0.12, "HSE06-D3(BJ)": -0.19, "rev-vdW-DF2": -0.1, "RPBE": 0.17}, {"member": "B(NH₂)₂", "r²SCAN+rVV10": 0.13, "HSE06-D3(BJ)": 0.08, "rev-vdW-DF2": 0.12, "RPBE": 0.41}, {"member": "Ga(NH₂)₂", "note": "Its own record lists a doubt.", "r²SCAN+rVV10": -0.15, "HSE06-D3(BJ)": -0.22, "rev-vdW-DF2": -0.14, "RPBE": 0.23}, {"member": "Si(NH₂)₃", "note": "Its own record lists a doubt.", "r²SCAN+rVV10": 0.0, "HSE06-D3(BJ)": -0.08, "rev-vdW-DF2": -0.02, "RPBE": 0.29}, {"member": "Ta(NH₂)₄", "note": "Its own record lists a doubt. A deeper minimum, in which a bond had already parted, isn't counted. Its barrier is out of a deeper well, in which a ligand has passed to the surface.", "r²SCAN+rVV10": -0.19, "HSE06-D3(BJ)": -0.31, "rev-vdW-DF2": -0.15, "RPBE": 0.24}], "agreement": {"margin": 0.03, "all methods but RPBE": {"on_each_member's_sign": {"agree": 4, "disagree": 0, "too_close_to_tell": 1}, "on_each_pair's_order": {"agree": 8, "disagree": 0, "too_close_to_tell": 2}}, "all methods": {"on_each_member's_sign": {"agree": 1, "disagree": 4}, "on_each_pair's_order": {"agree": 7, "disagree": 2, "too_close_to_tell": 1}}, "HSE06-D3(BJ) against r²SCAN+rVV10": {"on_each_member's_sign": {"agree": 4, "disagree": 0, "too_close_to_tell": 1}, "on_each_pair's_order": {"agree": 9, "disagree": 0, "too_close_to_tell": 1}, "mean_difference": -0.078, "mean_absolute_difference_as_percent_of_the_mean_size": 66.1, "mean_absolute_difference_in_changes_between_members_as_percent_of_their_mean_size": 19.0}, "rev-vdW-DF2 against r²SCAN+rVV10": {"on_each_member's_sign": {"agree": 4, "disagree": 0, "too_close_to_tell": 1}, "on_each_pair's_order": {"agree": 8, "disagree": 0, "too_close_to_tell": 2}, "mean_difference": 0.008, "mean_absolute_difference_as_percent_of_the_mean_size": 16.9, "mean_absolute_difference_in_changes_between_members_as_percent_of_their_mean_size": 19.0}, "RPBE against r²SCAN+rVV10": {"on_each_member's_sign": {"agree": 1, "disagree": 3, "too_close_to_tell": 1}, "on_each_pair's_order": {"agree": 7, "disagree": 1, "too_close_to_tell": 2}, "mean_difference": 0.334, "mean_absolute_difference_as_percent_of_the_mean_size": 283.1, "mean_absolute_difference_in_changes_between_members_as_percent_of_their_mean_size": 49.4}}}]}